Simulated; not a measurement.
{"formula": "Cs3Eu4Cl12", "space_group": "Im-3", "property": "magnetic ordering temperature, exchange couplings and magnons", "method": {"name": "r²SCAN+U (U = 5.4 eV on Eu) linear response, with a classical Monte Carlo", "program": "The DFT code and UppASD 6.0.2"}, "notes": ["These values belong to the calculated collinear order, which may well not be the real one, and another order would have others.", "The spins are turned slightly, with all the electrons free to relax, and the energy is mapped on E = −Σ J e·e over pairs of unit vectors, so a positive J favours parallel spins.", "The Curie–Weiss temperature is much rougher than an ordering temperature, and can have the wrong sign where couplings compete.", "A coupling's neighbours are the number of such pairs that an atom of its first site has, on average.", "The remaining notes are on the crystal's structure and ground state.", "r²SCAN puts Eu's filled 4f levels too high, which narrows the gap of a compound of divalent Eu or closes it, and its volume can be 5% too small.", "Going by its formulas, the lowest mixture of competing phases holds more trivalent Eu than the crystal does. r²SCAN binds that ion too weakly, and so puts the crystal too low against that mixture, by up to about 30 meV per atom.", "Without a U, r²SCAN+rVV10 can turn an insulating oxide or halide with moments into a metal."], "caution": "Some of these results are doubtful; see the notes after them.", "structure": {"cell": {"a": 11.059}, "sites": [["Cs", "6b", 0, 0.5, 0.5], ["Eu", "8c", 0.25, 0.25, 0.25], ["Cl", "24g", 0, 0.2378, 0.2804]], "relaxed_in": "r²SCAN+rVV10", "starting_structure": "a guess, made by putting other elements into another crystal's structure, and relaxing or resizing it with learned potentials"}, "values": {"curie_temperature_K": 3.1, "mean_field_temperature_K": 4.0, "curie_weiss_temperature_K": 4.0, "model_keeps_the_order": true, "magnon_bandwidth_meV": 0.55, "spin_wave_stiffness_meV_Å2": 2.1, "exchange_stiffness_pJ_per_m": 0.03, "mean_spins_with_what_they_induce_μB": {"Eu": 6.75}, "chief_couplings": [{"pair": "Eu–Eu", "distance_Å": 5.53, "neighbours": 6, "J_meV": 0.15}, {"pair": "Eu–Eu", "distance_Å": 11.06, "neighbours": 6, "J_meV": 0.02}]}, "ground_state": {"method": "r²SCAN+rVV10", "program": "dft", "energy_above_hull_meV_per_atom": 9, "magnetic_order": "ferromagnetic", "kind_of_order_is_decided_in_this_method": false}, "notes_on_the_results": {"notes": ["An oxide or a halide without a gap is often a false metal, whose couplings can be far from the real crystal's.", "Europium's couplings are weak, so they can be sensitive to the PAW data, to the U, and to the orbitals on which that acts, which here are orthogonalised pseudo-atomic ones.", "In this calculation it is a metal.", "All of one atom's couplings add up to: Eu +1.04 meV. The model fades them out between 12 and 24 Å, and each sum is of the faded ones, though the chief couplings are given whole.", "In the model this order is stable against every small turn, so no spiral, canting or other order lies lower.", "The magnons are from linear spin-wave theory without anisotropy. The higher magnons would be broadened by the electrons' spin flips.", "The response is on a k-mesh of 216 points, with a smearing of 0.1 eV.", "A metal's distant couplings converge slowly. In our test on 142 metals of up to 16 atoms, by the force theorem, a k-mesh 1.5 times as fine, with the couplings faded out by 36 Å, changed the mean-field temperature by a median 1%. It changed those stiffnesses and magnon speeds that we would give as values by a median 3%, and one in ten by over 14%, and it reversed the order's stability against small turns in 9 of the metals.", "The remaining notes are on the crystal's structure and ground state.", "The magnetic order is undecided, since the lowest states are too close to rank with confidence.", "r²SCAN+rVV10 can choose the wrong magnetic order in a metal."]}, "run_times": {"this_property": ["r²SCAN+U single point (19 atoms, 3×3×3 k-mesh, spin-polarised, light settings): 13 s on 4 vCPUs (Intel Xeon).", "r²SCAN+U single point with exchange couplings (19 atoms, 6×6×6 k-mesh, spin-polarised): 5.8 min on 16 vCPUs (Intel Xeon).", "UppASD, classical Heisenberg Monte Carlo temperature scan with the model's ground state and spin waves (4 spins and 680 couplings per cell, supercells of some thousands of spins): 73 s on 2 vCPUs (AMD EPYC).", "Together these used 97 vCPU-minutes."]}}